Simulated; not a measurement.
{"formula": "VCuZn", "space_group": "Cmme", "property": "optical response and colour of a metal", "method": {"name": "r²SCAN", "program": "dft", "known_error": "In our tests on 21 metals, its reflectance near 633 nm missed the measured one by 4 percentage points in the median, but by 19 to 28 in copper, TiN and AuAl₂, and in an earlier test by 38 in VN."}, "notes": ["The spectrum is that of independent particles, without local fields or spin–orbit coupling. The free electrons' damping isn't calculated, but taken as 0.1 eV. The transitions between bands are smeared by 0.1 eV, and their lifetimes, which would smooth peaks and dips, are left out.", "A reflectance is a flat surface's at normal incidence, and the colour is that of its mirror reflection in daylight. They and ε are means over polarisations. The film is free-standing and has that mean ε, and the sunlight is AM1.5G. The sphere is far smaller than the wavelength, and a value for a range is a mean over photon energy. The dip is the lowest clear local minimum from 390 to 750 nm, and its place is only rough.", "r²SCAN puts the filled d bands of Cu too high, so any transitions from them begin too low, in a true metal by some tenths of an eV.", "The lowest plasmon is taken as the first energy at which ε₁ rises through zero with an ε₂ under 2, or under 5 if that zero is sharp. The strongest peak of energy loss can lie far higher. Over 8 eV ε₁ often grazes zero, so the plasmon can be many eV wide, and another zero could have counted. Its energy hasn't been tested against measurement."], "values": {"unscreened_plasma_energy_of_free_electrons_eV": 5.9, "least_unscreened_plasma_energy_over_polarisations_eV": 4.34, "polarisation_of_plasmon_and_onset": "along a", "lowest_plasmon_eV": 13.09, "interband_onset_eV": null, "reflectance_percent": {"450 nm": 56, "550 nm": 62, "633 nm": 60, "650 nm": 59}, "permittivity_at_633_nm": {"ε1": -2.4, "ε2": 27}, "dip_in_reflectance": {"wavelength_nm": 450, "reflectance_percent": 56}, "interband_ε2": {"0.5 eV": 71, "0.75 eV": 60, "1 eV": 52, "1.25 eV": 32, "1.5 eV": 24, "2 eV": 27, "3 eV": 19, "5 eV": 7.9}, "plasmonic_quality_−ε1/ε2_at_633_nm": 0.09, "colour_CIELAB": {"L*": 83, "a*": -2, "b*": 4, "C*": 5}, "sunlight_absorbed_by_an_opaque_piece_percent": 33, "daylight_through_a_10_nm_film_percent": 18, "width_of_hyperbolic_range_eV": 0.0, "absorption_of_a_small_sphere_in_water_um2_per_um3": {"400 to 700 nm": 13, "700 to 1350 nm": 4.3}, "mean_interband_ε2_from_800_to_2500_nm": 46}, "structure": {"cell": {"a": 3.228, "b": 3.899, "c": 12.196}, "sites": [["V", "4g", 0, 0.25, 0.0837], ["Cu", "4g", 0, 0.25, 0.7494], ["Zn", "4g", 0, 0.25, 0.411]], "relaxed_in": "r²SCAN", "starting_structure": "a calculated one from the Alexandria database"}, "ground_state": {"method": "r²SCAN", "program": "dft", "energy_above_hull_meV_per_atom": 67, "magnetic_order": "none"}, "notes_on_the_results": {"notes": ["The free electrons' plasma energy is 5.90 eV (6.8 along a, 6.3 along b and 4.3 along c). The plasmon is given for light polarised along a, where the crystal conducts best. With the transitions between bands, the lowest plasmon lies at 13.09 eV, where that polarisation's ε₁ rises through zero and ε₂, with the free electrons' part, is 1.2.", "For light polarised along a, the ε₂ of the transitions between bands is already over 1 at 0.3 eV, the lowest energy that is looked at, so no onset is given. A clear window, in which it stays under 1 just above the plasmon, is looked for only where the plasmon lies under 5 eV.", "At 633 nm, by axis, ε is −2.5 + 30i along a, 1.1 + 27i along b and −5.7 + 25i along c. Depending on the polarisation, it reflects 61% along a, 58% along b and 62% along c, a contrast of 4 points.", "The absorption of a small sphere of it in water has no strong, clear peak between 0.5 and 5 eV, but rises to 62 μm² per μm³ by 5 eV. The sphere's plasmon needs ε₁ near −3.5 and a small ε₂.", "From 0.58 eV to 0.86 eV, ε₁ is negative for one polarisation and positive for another, and that is the widest of several such stretches. But to count as hyperbolic it has to be larger in size than ε₂ in both, and no such range is 0.05 eV wide. Within that stretch it comes nearest at 0.70 eV, where ε is −87 + 62i along a, −62 + 58i along b and 15 + 83i along c."]}, "run_times": {"this_property": ["r²SCAN single point with independent-particle optics (6 atoms, 784 k-points, 81 bands, k·p interpolation between the k-points): 1.9 min on 4 vCPUs (AMD EPYC)."]}}